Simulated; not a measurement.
{"formula": "InNbO4", "space_group": "P2/c", "property": "Bader charges", "method": {"name": "r²SCAN, with Bader's analysis of the density", "program": "our DFT code", "known_error": "In our tests on over 100 crystals, our DFT code's and VASP's mean charges of an element differed by 0.01 e in the median, and by about 0.3 e at most, in perchlorates, where our DFT code's match a calculation with all the electrons."}, "notes": ["A Bader charge is not an oxidation state: in a salt it's usually smaller, and in an alloy it also counts how the atoms share the space.", "Our own script averages the atoms' charges, and gives any maximum of the density on a bond between two like atoms of a non-metal or metalloid to those atoms.", "The remaining notes are on the crystal's structure and ground state.", "In a wide-gap oxide of Ti, V, Nb, Ta, Mo or W, the gap in r²SCAN is typically 0 to 15% below the measured edge of absorption, by our tests."], "structure": {"cell": {"a": 4.859, "b": 5.797, "c": 5.153, "beta": 91.02}, "sites": [["In", "2e", 0, 0.1812, 0.25], ["Nb", "2f", 0.5, 0.6783, 0.25], ["O", "4g", 0.2404, 0.1188, 0.5985], ["O", "4g", 0.2851, 0.3974, 0.0615]], "relaxed_in": "r²SCAN", "starting_structure": "a measured one from the Crystallography Open Database"}, "values": {"mean_charges_e": {"In": 2.05, "Nb": 2.88, "O": -1.23}, "mean_basin_volumes_Å3": {"In": 11.5, "Nb": 9.1, "O": 13.0}}, "ground_state": {"method": "r²SCAN", "program": "our DFT code", "energy_above_hull_meV_per_atom": 0, "magnetic_order": "none"}, "run_times": {"this_property": ["Our DFT code, r²SCAN single point with Bader charges (12 atoms, 256 k-points): 12 s on 4 vCPUs (AMD EPYC)."]}}